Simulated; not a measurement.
{"material": "rutile TiO₂ with 2 Zn for Ti and 4 Sb for Ti in 12 formula units, in the lowest arrangement found, stress-free", "wanted": "its energy against competing phases", "series": ["rutile TiO₂ with 2 Zn for Ti and 4 M for Ti in 12 formula units, in the lowest arrangement found, stress-free: M changes", "rutile TiO₂ with 2 Zn for Ti in 12 formula units, made neutral, in the lowest arrangement found, stress-free: what makes it neutral changes", "rutile TiO₂ with n times 1 Zn for Ti and 2 Sb for Ti, in the lowest arrangement found, stress-free: the share changes", "rutile TiO₂ with 2 M for Ti and 4 Sb for Ti in 12 formula units, in the lowest arrangement found, stress-free: M changes"], "method": "Plane-wave PAW DFT in VASP 6.6.1 (a patched build, r10), at 0 K and without spin, in a neutral periodic cell, Ti₆Zn₂Sb₄O₂₄. It has a cutoff of 600 eV, mostly the GW potentials, a correction for Pulay stress, and 8 k-points, moved a quarter of a step off Γ. The learned potential PET-MAD relaxed all 606 distinct arrangements of the added and missing atoms. It then searched for distortions from 222 shaken starts, and PBEsol relaxed its lowest 7 minima and went on from the lowest. The arrangements had two searches, of which the second and longer favoured symmetric ones, and replaced the first only if PBEsol put it 3 meV per formula unit lower. As the cell repeats, its added Sb and Zn atoms form an endless network of sites under 4.7 Å apart. Each functional relaxed the atoms and the lattice itself, and went on downhill wherever a vibration at Γ was unstable, alone or with a strain, whose stiffness was taken from the learned potential. So only distortions with this cell's period were tried. PBEsol then relaxed the cell again from each minimum of a later search that had been lower, though by under 3 meV per formula unit. Its lowest may have another arrangement of the atoms, and the other functionals went on from that one. Each other phase has its own search and relaxations, in a cell and on a k-mesh of its own. The α-PbO₂-type cell had no test of its vibrations in DFT. HSE06's energies are for the r²SCAN+rVV10 structures, as PBEsol's on a fine k-mesh plus the hybrid's change from it on a coarse one.", "definitions": "A formula unit is that of the undoped host, TiO₂, with its share of any added or missing atoms. Energies have no zero-point or thermal part, and no surfaces. A cell's framework is the bonds of the cations on Ti's sites, up to 1.3 times each one's mean length. The cell counts as its phase while it keeps most of the ideal framework's bonds, gains few others, and keeps roughly its shape, so it may be tilted, distorted, or rebuilt around a dopant. Coordinations are Hoppe's effective ones.", "known_errors": ["Against measurements, where the first method is judged by marks that were set beforehand.", "The enthalpy from undoped rutile to anatase, brookite and α-PbO₂-type TiO₂, in r²SCAN+rVV10, PBEsol, the LDA and HSE06: 3 changes are off by 169%, 287%, 240% and 305% of their mean size (mark 50%); the sign is right in 0, 0, 0 and 0 of 3 (mark 100%). That misses.", "Every method here puts undoped anatase, brookite and α-PbO₂-type TiO₂ below rutile, though all three are measured to lie above it.", "In four cases, finer k-meshes moved these energies by up to 1.5 meV per formula unit (6% of that difference), and HSE06's by up to 4 meV (1% of that one).", "A doped cell is one arrangement, and not an average over them. So the arrangement, and the cell's shape, can decide the sign of a change, and of a trend with the share.", "The learned potential slightly favours polar forms. Of the first 135 cells that were searched again from another seed, two ended lower, by 1 and 4 meV per formula unit. "], "the anatase phase's energy over the rutile one's, in meV per formula unit": {"r²SCAN+rVV10": 128.2, "PBEsol": 62.7, "LDA": 103.9, "methods_agree_on_the_sign": "yes"}, "the α-PbO₂-type phase's energy over the rutile one's, in meV per formula unit": {"r²SCAN+rVV10": -2.1, "PBEsol": 2.0, "LDA": -3.2, "methods_agree_on_the_sign": "no"}, "changes": {"from": "rutile TiO₂, stress-free", "the anatase phase's energy over the rutile one's, in meV per formula unit": {"r²SCAN+rVV10": 132.5, "PBEsol": 125.5, "LDA": 138.5, "HSE06": 123.8, "methods_agree_on_the_sign": "yes"}, "the α-PbO₂-type phase's energy over the rutile one's, in meV per formula unit": {"r²SCAN+rVV10": 24.5, "PBEsol": 24.4, "LDA": 25.3, "HSE06": 20.1, "methods_agree_on_the_sign": "yes"}}, "each_phase_in_r²SCAN+rVV10": {"rutile": {"space_group": "Cmmm", "a_b_c_A": [4.624, 4.624, 3.042], "volume_per_formula_unit_A3": 32.53, "mean_bond_A_and_coordination": {"Ti": [1.946, 5.6], "Sb": [1.98, 5.9], "Zn": [2.073, 6.0]}, "framework's_bonds": {"ideal": 72, "lost": 0, "new": 0}, "largest_shift_from_an_ideal_site_A": 0.1, "HSE06_gap_eV": 3.34}, "anatase": {"space_group": "Cc", "a_b_c_A": [3.85, 3.841, 9.78], "volume_per_formula_unit_A3": 36.16, "mean_bond_A_and_coordination": {"Zn": [2.077, 5.9], "Ti": [1.952, 5.7], "Sb": [1.966, 6.0]}, "framework's_bonds": {"ideal": 72, "lost": 0, "new": 0}, "largest_shift_from_an_ideal_site_A": 0.13, "HSE06_gap_eV": 4.56}, "α-PbO₂-type": {"space_group": "P1", "a_b_c_A": [4.588, 5.591, 4.984], "volume_per_formula_unit_A3": 31.96, "mean_bond_A_and_coordination": {"Sb": [1.985, 6.0], "Ti": [1.938, 5.4], "Zn": [2.075, 5.6]}, "framework's_bonds": {"ideal": 72, "lost": 0, "new": 0}, "largest_shift_from_an_ideal_site_A": 0.19, "HSE06_gap_eV": 3.98}}, "run_times": ["a search with the learned potential PET-MAD, 3 runs (36 atoms): 144 to 380 s each on 16 vCPUs (AMD EPYC, Intel Xeon).", "a search with the learned potential PET-MAD, 3 runs (36 atoms): 305 to 555 s each on 32 vCPUs (AMD EPYC).", "PBEsol relaxation in VASP, 23 runs (36 atoms): 216 to 894 s each on 32 vCPUs (AMD EPYC, Intel Xeon).", "PBEsol forces on displaced atoms in VASP, 15 runs (36 atoms): 1,010 to 3,095 s each on 32 vCPUs (AMD EPYC, Intel Xeon).", "r²SCAN+rVV10 relaxation in VASP, 5 runs (36 atoms): 970 to 1,831 s each on 32 vCPUs (AMD EPYC, Intel Xeon).", "PBEsol permittivity and Born charges by perturbation theory in VASP, 5 runs (36 atoms): 1,674 to 7,674 s each on 32 vCPUs (AMD EPYC, Intel Xeon).", "r²SCAN+rVV10 forces on displaced atoms in VASP, 12 runs (36 atoms): 815 to 1,797 s each on 32 vCPUs (AMD EPYC, Intel Xeon).", "r²SCAN+rVV10 forces on a crystal that slides across the grid in VASP, 4 runs (36 atoms): 882 to 1,811 s each on 16 vCPUs (AMD EPYC, Intel Xeon).", "r²SCAN+rVV10 relaxation under constant forces in VASP, 2 runs (36 atoms): 912 to 1,427 s each on 32 vCPUs (Intel Xeon).", "PBEsol relaxation under constant forces in VASP, 2 runs (36 atoms): 301 to 310 s each on 32 vCPUs (AMD EPYC).", "LDA relaxation in VASP, 4 runs (36 atoms): 237 to 574 s each on 32 vCPUs (AMD EPYC, Intel Xeon).", "LDA forces on displaced atoms in VASP, 7 runs (36 atoms): 197 to 1,579 s each on 32 vCPUs (AMD EPYC, Intel Xeon).", "LDA permittivity and Born charges by perturbation theory in VASP, 2 runs (36 atoms): 1,550 to 2,752 s each on 32 vCPUs (AMD EPYC, Intel Xeon).", "LDA relaxation under constant forces in VASP, 2 runs (36 atoms): 300 to 364 s each on 32 vCPUs (AMD EPYC, Intel Xeon).", "r²SCAN+rVV10 levels on a fine mesh in VASP (36 atoms): 661 s on 32 vCPUs (Intel Xeon).", "PBEsol levels on a fine mesh in VASP, 4 runs (36 atoms): 277 to 581 s each on 32 vCPUs (AMD EPYC, Intel Xeon).", "LDA levels on a fine mesh in VASP (36 atoms): 444 s on 32 vCPUs (AMD EPYC).", "HSE06 single point in VASP, 3 runs (36 atoms): 1,173 to 2,369 s each on 32 vCPUs (AMD EPYC, Intel Xeon).", "dielectric-dependent hybrid single point in VASP (36 atoms): 2,125 s on 32 vCPUs (AMD EPYC)."]}